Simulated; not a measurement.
{"formula": "MgHgSi2As4", "space_group": "I-4", "property": "phonon spectrum", "method": {"name": "harmonic phonons by finite displacements in r²SCAN", "program": "The DFT code for the forces and phonopy 4.13 for the interpolation, with our own scripts for the force constants and sums", "known_error": "In our tests of r²SCAN on insulators without moments, the highest optical frequency at Γ, without any longitudinal shift, was typically 1.3% from the measured one (91 crystals) and the entropy at 298 K 1.2% (62), with nine in ten within about 6 and 4%, but one soft polar mode was 30% too low."}, "notes": ["The force constants are from frozen waves at 4 distinct wavevectors, on a superlattice that is at least 11 Å across.", "The LO–TO splitting is from Born charges and ε∞ found by perturbation theory with r²SCAN.", "The optical frequencies at Γ are without the shift of the longitudinal modes.", "The sums over the modes are given whether or not the crystal survives to each temperature, and leave out anharmonicity and thermal expansion.", "An instability between the calculated wavevectors could be missed, as could a weak one to a uniform strain.", "The Debye temperature is that of a Debye spectrum with the same mean frequency, and can lie far from the usual one, which rests on the sound waves.", "The dispersion's lines are in the reciprocal axes of the conventional cell, and run from Γ up to the wave that doubles the primitive cell. A point with * is interpolated, which is least sure for the lowest branches, and can make a real mode imaginary. At ζ = 0 the longitudinal modes have their shift for that direction.", "Wavevectors q are in the reciprocal axes of the conventional cell.", "The values leave out spin–orbit coupling."], "caution": "The crystal's structure or ground state is in some doubt; see the notes after the results.", "values": {"has_imaginary_modes": false, "highest_frequency_cm-1": 411, "optical_frequencies_at_gamma_cm-1": [48, 48, 54, 125, 125, 127, 167, 167, 179, 190, 194, 220, 283, 292, 292, 364, 369, 369, 386, 388, 388], "highest_longitudinal_frequency_at_gamma_cm-1": 403, "frequencies_at_zone_boundary_cm-1": {"q = (0, 0, 1)": [34, 34, 40, 79, 79, 98, 101, 101, 135, 148, 164, 164, 178, 210, 218, 281, 295, 295, 369, 369, 380, 386, 411, 411], "q = (1/2, 0, 1/2)": [36, 44, 48, 70, 92, 104, 117, 130, 141, 145, 155, 164, 188, 196, 213, 263, 300, 303, 360, 367, 376, 384, 390, 404], "q = (1/2, 1/2, 0)": [37, 38, 40, 67, 76, 85, 99, 119, 152, 158, 165, 177, 183, 211, 213, 281, 294, 296, 368, 379, 381, 387, 390, 398]}, "dispersion_cm-1": {"(ζ, 0, 0)": {"ζ = 0": [0, 0, 0, 48, 50, 54, 125, 127, 127, 167, 170, 179, 190, 194, 220, 283, 292, 297, 364, 369, 369, 386, 388, 403], "ζ = 1/4*": [29, 33, 42, 59, 68, 73, 115, 124, 134, 156, 163, 181, 191, 194, 217, 270, 298, 301, 360, 370, 374, 379, 389, 403], "ζ = 1/2*": [36, 44, 46, 77, 92, 104, 110, 129, 135, 148, 154, 172, 186, 196, 211, 263, 301, 304, 360, 369, 375, 383, 389, 405], "ζ = 3/4*": [39, 40, 42, 82, 87, 98, 103, 113, 144, 151, 160, 163, 182, 203, 210, 273, 298, 300, 369, 371, 376, 380, 402, 409], "ζ = 1": [34, 34, 40, 79, 79, 98, 101, 101, 135, 148, 164, 164, 178, 210, 218, 281, 295, 295, 369, 369, 380, 386, 411, 411]}, "(ζ, ζ, 0)": {"ζ = 0": [0, 0, 0, 48, 50, 54, 125, 127, 127, 167, 170, 179, 190, 194, 220, 283, 292, 297, 364, 369, 369, 386, 388, 403], "ζ = 1/8*": [23, 25, 37, 50, 59, 63, 117, 126, 132, 161, 166, 180, 193, 194, 218, 276, 292, 302, 362, 370, 372, 382, 389, 402], "ζ = 1/4*": [35, 37, 46, 59, 77, 92, 109, 121, 130, 152, 164, 178, 194, 199, 215, 272, 294, 304, 362, 371, 378, 380, 392, 397], "ζ = 3/8*": [37, 39, 44, 68, 83, 90, 97, 119, 142, 155, 164, 176, 189, 207, 213, 276, 295, 300, 366, 374, 383, 386, 390, 396], "ζ = 1/2": [37, 38, 40, 67, 76, 85, 99, 119, 152, 158, 165, 177, 183, 211, 213, 281, 294, 296, 368, 379, 381, 387, 390, 398]}, "(0, 0, ζ)": {"ζ = 0": [0, 0, 0, 48, 48, 56, 125, 125, 127, 167, 167, 179, 194, 194, 220, 287, 292, 292, 369, 369, 378, 387, 388, 388], "ζ = 1/4*": [15, 15, 30, 50, 50, 60, 123, 123, 123, 167, 167, 179, 191, 197, 219, 286, 292, 292, 368, 368, 378, 387, 391, 391], "ζ = 1/2*": [27, 27, 41, 58, 58, 81, 114, 116, 116, 166, 166, 179, 183, 203, 217, 284, 294, 294, 368, 368, 379, 387, 400, 400], "ζ = 3/4*": [33, 33, 41, 70, 70, 101, 107, 107, 114, 165, 165, 166, 178, 208, 217, 282, 295, 295, 369, 369, 379, 387, 408, 408], "ζ = 1": [34, 34, 40, 79, 79, 98, 101, 101, 135, 148, 164, 164, 178, 210, 218, 281, 295, 295, 369, 369, 380, 386, 411, 411]}}, "density_of_states": {"bin_width_cm-1": 25, "percent_of_modes": [0, 12, 5, 7, 9, 4, 10, 9, 5, 0, 3, 6, 3, 0, 8, 14, 3]}, "mean_frequency_cm-1": 207, "mean_frequency_by_element_cm-1": {"Mg": 244, "Hg": 62, "Si": 333, "As": 172}, "debye_temperature_of_the_mean_frequency_K": 398, "widest_gap_cm-1": 54, "branch_groups": [{"branches": 15, "range_cm-1": [0, 220], "kinetic_energy_percent": {"As": 68, "Hg": 20}}, {"branches": 3, "range_cm-1": [263, 305], "kinetic_energy_percent": {"Mg": 73, "As": 25}}, {"branches": 6, "range_cm-1": [359, 411], "kinetic_energy_percent": {"Si": 81, "As": 18}}], "zero_point_energy_meV_per_atom": 38.5, "vibrational_free_energy_meV_per_atom": {"50 K": 38, "100 K": 33, "200 K": 15, "298 K": -14, "600 K": -143, "1000 K": -373}, "vibrational_entropy_J_per_K_mol_atoms": {"50 K": 4.8, "100 K": 11.9, "200 K": 23.7, "298 K": 32.2, "600 K": 48.7, "1000 K": 61.2}, "isochoric_heat_capacity_J_per_K_mol_atoms": {"50 K": 7.1, "100 K": 13.5, "200 K": 20.1, "298 K": 22.5, "600 K": 24.3, "1000 K": 24.7}, "isochoric_specific_heat_at_298_K_J_per_g_K": 0.309, "mean_on_site_force_constant_N_per_m": {"Mg": 95, "Hg": 73, "Si": 202, "As": 165}, "rms_displacement_along_one_axis_at_298_K_Å": {"Mg": 0.119, "Hg": 0.141, "Si": 0.091, "As": 0.098}, "rms_displacement_along_one_axis_at_0_K_Å": {"Mg": 0.061, "Hg": 0.043, "Si": 0.049, "As": 0.042}, "rms_displacement_by_axis_at_298_K_Å": {"Mg": {"c": 0.128, "perpendicular to c": 0.114}, "Hg": {"c": 0.15, "perpendicular to c": 0.136}, "Si": {"c": 0.091, "perpendicular to c": 0.092}, "As": {"c": 0.103, "perpendicular to c": 0.095}}}, "structure": {"cell": {"a": 5.901, "c": 10.878}, "sites": [["Mg", "2a", 0, 0, 0], ["Hg", "2c", 0, 0.5, 0.25], ["Si", "2b", 0, 0, 0.5], ["Si", "2d", 0, 0.5, 0.75], ["As", "8g", 0.2115, 0.2543, 0.6225]], "relaxed_in": "r²SCAN", "starting_structure": "a calculated one from the Open Quantum Materials Database"}, "ground_state": {"method": "r²SCAN", "program": "dft", "energy_above_hull_meV_per_atom": 17, "magnetic_order": "none"}, "notes_on_the_results": {"notes": ["The zone's boundary is listed only where a wave doubles the cell. The softest mode there has 78% of its kinetic energy on Hg and 20% on As, and moves the atoms mostly perpendicular to c. Hg moves furthest.", "The remaining notes are on the crystal's structure and ground state.", "Without spin–orbit coupling, a narrow gap in r²SCAN of a compound of Sb, Te, Hg or Tl can be too wide as well as too narrow."]}, "run_times": {"this_property": ["r²SCAN single point, 15 runs (8 atoms, 128 k-points): 17 to 26 s each on 4 vCPUs (AMD EPYC), summing to 5.1 min.", "r²SCAN single point, 44 runs (16 atoms, 64 k-points): 14 to 30 s each on 16 vCPUs (AMD EPYC), summing to 15 min.", "r²SCAN DFPT permittivity and Born charges with their ground state (8 atoms, 128 k-points, 9×9×9 k-mesh for the density and further k-points of its own for the field's response): 76 s on 16 vCPUs (AMD EPYC).", "phonopy, phonon spectrum and thermal properties from given force constants (8 atoms): 3 s on 4 vCPUs (AMD EPYC).", "phonopy, phonon density of states from given force constants (8 atoms): 2 s on 4 vCPUs (AMD EPYC).", "phonopy, phonon dispersion from given force constants (8 atoms): 2 s on 4 vCPUs (AMD EPYC).", "Together these used 4.6 vCPU-hours."]}}